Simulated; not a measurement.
{"formula": "MoAl12", "space_group": "Im-3", "property": "core-level binding energy in X-ray photoemission", "of": {"line": "Mo 3d5/2"}, "method": {"name": "HSE06 without the valence electrons' spin–orbit coupling, with a core electron lifted to the Fermi level on one atom in a supercell of 52 atoms, and the valence electrons relaxed (ΔSCF)", "program": "dft", "known_error": "In our tests without moments, this calculation in HSE06 put 15 measured lines of elements past Ti too low by 0.4 to 2.8 eV, so only differences between one element's crystals should be set against measurements."}, "notes": ["The energies are the calculation's own, with no measured line to set their scale. In the supercell, the DFT code's search for a lower state of the electrons was off. Satellites, vibrations and surfaces are left out."], "structure": {"cell": {"a": 7.536}, "sites": [["Mo", "2a", 0, 0, 0], ["Al", "24g", 0, 0.1868, 0.3073]], "relaxed_in": "r²SCAN", "starting_structure": "a calculated one from the Materials Project"}, "values": {"binding_energy_from_the_fermi_level_eV": 225.63, "counted_from": "the Fermi level"}, "ground_state": {"method": "r²SCAN", "program": "dft", "energy_above_hull_meV_per_atom": 15, "magnetic_order": "none"}, "notes_on_the_results": {"notes": ["The same calculation in plain r²SCAN gives 227.24 eV. Part of that difference is the core's own, and alike in all of the element's crystals."]}, "run_times": {"this_property": ["HSE06 single point (13 atoms, 108 k-points): 33 s on 16 vCPUs (AMD EPYC).", "HSE06 ΔSCF core-level binding energy from a ground state and a spin-polarised core-hole run (52 atoms, 3×3×3 k-mesh): 8.1 min on 16 vCPUs (AMD EPYC).", "r²SCAN single point (13 atoms, 108 k-points): 5 s on 4 vCPUs (AMD EPYC).", "r²SCAN ΔSCF core-level binding energy from a ground state and a spin-polarised core-hole run (52 atoms, 3×3×3 k-mesh): 30 s on 16 vCPUs (AMD EPYC).", "Together these used 2.4 vCPU-hours."]}}